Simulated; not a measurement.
{"material": "amorphous Zr₀.₈Si₀.₂O₂ on GaN", "family": "amorphous insulators on GaN and silicon carbide", "design": {"channel": "GaN", "host": "Zr", "guest": "Si", "share": 0.2, "nitrogen": 0}, "what": "one periodic stack of amorphous Zr₀.₈Si₀.₂O₂ and GaN(0001), with two interfaces", "formula": "Ga120Zr28H18N120O79Si7", "method": "Quenched from the melt with the learned potential PET-MAD, and partly relaxed in r²SCAN with the channel's inner planes held. The barriers use this stack's line-up, HSE06 edges for the channel, and dielectric-dependent PBE0 edges for the vibrating glass. The channel is two mirrored halves, whose backs are capped with hydrogen and face each other across a gap.", "check_against_measurements": {"summary": "Barriers for holes were compared with 18 photoemission values from three groups, mostly of simple oxides on GaN. A change of insulator within one group's values was 0.63 eV off, against 1.03 eV for predicting no change, but among the metal oxides alone it was hardly better than predicting no change. Barriers for electrons failed the same check (1.6 eV off, no better than no change), and oxynitrides, the interface's own dipole and the other properties are unchecked.", "properties": {"barrier for holes": {"bar": "missed, with an error in a change of 0.63 eV, where 0.5 was allowed and predicting no change gives 1.03", "least_change_taken_as_resolved": "0.65 eV"}}, "failed": {"barrier for electrons": "an error in a change of 1.63 eV, against a bar of 0.50 and 1.60 for predicting no change"}}, "known_limit": "Against 12 measured cases on GaN and SiC, ten of this method's conduction edges were within about 0.8 eV, as often high as low. MgO's was about 3 eV too low, and that of an oxide of Al and Ti 1.5 eV too high. So a change in the barrier for electrons between insulators was no better than predicting none.", "caveats": ["By our own rule, a cell is partly crystallised if its cations' strongest Bragg peak is over half a perfect crystal's. Glassy ones have 0.15 to 0.4 of it, and some lie between.", "The hybrid's gaps of these glasses can miss those of real films by about 2 eV either way. Silica's is 9.9 eV against a measured 8.9 (Afanas'ev and Stesmans, 2000), and MgO's barriers on GaN are 2.3 eV for holes and 0.1 for electrons, against a measured 1.2 and 2.8 (Supardan and colleagues, 2019)."], "against_photoemission": "This very pair wasn't compared. In the check's ZrO₂ on GaN, the insulator's conduction edge over the channel's valence edge is 0.32 eV below one group's measured value, and the barrier for holes is 0.75 eV above one group's measured value. This design may miss by another amount.", "quench_ps": 13.8, "partly_crystallised": false, "strongest_bragg_peak_of_the_cations": 0.237, "barriers_ev": {"electrons": 1.609, "holes": 1.339}, "r2scan_gap_at_one_k_point_ev": 2.387, "largest_force_left_ev_angstrom": 0.055, "structure_from_learned_potential": {"lattice_angstrom": [[9.567, 5.524, 0.0], [-9.567, 5.524, 0.0], [0.0, 0.0, 44.779]], "sites_fractional": [["Ga", 0.0033, 0.5034, 0.628], ["Ga", 0.1633, 0.8313, 0.6292], ["Ga", 0.0, 0.0032, 0.6196], ["Ga", 0.1691, 0.3379, 0.6256], ["Ga", 0.3309, 0.6728, 0.6271], ["Ga", 0.3298, 0.1631, 0.6251], ["Ga", 0.4967, 0.4988, 0.6266], ["Ga", 0.6585, 0.8286, 0.6283], ["Ga", 0.4999, 0.9996, 0.6289], ["Ga", 0.6695, 0.341, 0.6269], ["Ga", 0.8303, 0.6681, 0.6257], ["Ga", 0.8336, 0.1727, 0.6297], ["N", 0.1646, 0.6682, 0.612], ["N", 0.3318, 0.9955, 0.6134], ["N", 0.1651, 0.1698, 0.6103], ["N", 0.3348, 0.5063, 0.6127], ["N", 0.4993, 0.8367, 0.6118], ["N", 0.4984, 0.3317, 0.612], ["N", 0.6618, 0.6669, 0.6116], ["N", 0.8292, 0.0008, 0.6148], ["N", 0.6656, 0.1697, 0.6143], ["N", 0.8374, 0.5034, 0.6123], ["N", 0.9987, 0.8353, 0.6123], ["N", 0.9995, 0.3343, 0.6126], ["Ga", 0.1664, 0.6665, 0.569], ["Ga", 0.3334, 0.9982, 0.5695], ["Ga", 0.1678, 0.1685, 0.5671], ["Ga", 0.3342, 0.5018, 0.5689], ["Ga", 0.4995, 0.8338, 0.5689], ["Ga", 0.5004, 0.3335, 0.5686], ["Ga", 0.6655, 0.6668, 0.5687], ["Ga", 0.8304, 0.0001, 0.5689], ["Ga", 0.666, 0.1668, 0.5698], ["Ga", 0.8345, 0.5, 0.5689], ["Ga", 0.0004, 0.8319, 0.5682], ["Ga", 0.9996, 0.3336, 0.5692], ["N", 0.0, 0.5, 0.5543], ["N", 0.1667, 0.8333, 0.5543], ["N", 0.0, 0.0, 0.5543], ["N", 0.1667, 0.3333, 0.5543], ["N", 0.3333, 0.6667, 0.5543], ["N", 0.3333, 0.1667, 0.5543], ["N", 0.5, 0.5, 0.5543], ["N", 0.6667, 0.8333, 0.5543], ["N", 0.5, 0.0, 0.5543], ["N", 0.6667, 0.3333, 0.5543], ["N", 0.8333, 0.6667, 0.5543], ["N", 0.8333, 0.1667, 0.5543], ["Ga", 0.0, 0.5, 0.5106], ["Ga", 0.1667, 0.8333, 0.5106], ["Ga", 0.0, 0.0, 0.5106], ["Ga", 0.1667, 0.3333, 0.5106], ["Ga", 0.3333, 0.6667, 0.5106], ["Ga", 0.3333, 0.1667, 0.5106], ["Ga", 0.5, 0.5, 0.5106], ["Ga", 0.6667, 0.8333, 0.5106], ["Ga", 0.5, 0.0, 0.5106], ["Ga", 0.6667, 0.3333, 0.5106], ["Ga", 0.8333, 0.6667, 0.5106], ["Ga", 0.8333, 0.1667, 0.5106], ["N", 0.1667, 0.6667, 0.4963], ["N", 0.3333, 1.0, 0.4963], ["N", 0.1667, 0.1667, 0.4963], ["N", 0.3333, 0.5, 0.4963], ["N", 0.5, 0.8333, 0.4963], ["N", 0.5, 0.3333, 0.4963], ["N", 0.6667, 0.6667, 0.4963], ["N", 0.8333, 1.0, 0.4963], ["N", 0.6667, 0.1667, 0.4963], ["N", 0.8333, 0.5, 0.4963], ["N", 0.0, 0.8333, 0.4963], ["N", 1.0, 0.3333, 0.4963], ["Ga", 0.1667, 0.6667, 0.4526], ["Ga", 0.3333, 1.0, 0.4526], ["Ga", 0.1667, 0.1667, 0.4526], ["Ga", 0.3333, 0.5, 0.4526], ["Ga", 0.5, 0.8333, 0.4526], ["Ga", 0.5, 0.3333, 0.4526], ["Ga", 0.6667, 0.6667, 0.4526], ["Ga", 0.8333, 1.0, 0.4526], ["Ga", 0.6667, 0.1667, 0.4526], ["Ga", 0.8333, 0.5, 0.4526], ["Ga", 0.0, 0.8333, 0.4526], ["Ga", 1.0, 0.3333, 0.4526], ["N", 0.0, 0.5, 0.4383], ["N", 0.1667, 0.8333, 0.4383], ["N", 0.0, 0.0, 0.4383], ["N", 0.1667, 0.3333, 0.4383], ["N", 0.3333, 0.6667, 0.4383], ["N", 0.3333, 0.1667, 0.4383], ["N", 0.5, 0.5, 0.4383], ["N", 0.6667, 0.8333, 0.4383], ["N", 0.5, 0.0, 0.4383], ["N", 0.6667, 0.3333, 0.4383], ["N", 0.8333, 0.6667, 0.4383], ["N", 0.8333, 0.1667, 0.4383], ["Ga", 0.0, 0.5, 0.3946], ["Ga", 0.1667, 0.8333, 0.3946], ["Ga", 0.0, 0.0, 0.3946], ["Ga", 0.1667, 0.3333, 0.3946], ["Ga", 0.3333, 0.6667, 0.3946], ["Ga", 0.3333, 0.1667, 0.3946], ["Ga", 0.5, 0.5, 0.3946], ["Ga", 0.6667, 0.8333, 0.3946], ["Ga", 0.5, 0.0, 0.3946], ["Ga", 0.6667, 0.3333, 0.3946], ["Ga", 0.8333, 0.6667, 0.3946], ["Ga", 0.8333, 0.1667, 0.3946], ["N", 0.1667, 0.6667, 0.3803], ["N", 0.3333, 1.0, 0.3803], ["N", 0.1667, 0.1667, 0.3803], ["N", 0.3333, 0.5, 0.3803], ["N", 0.5, 0.8333, 0.3803], ["N", 0.5, 0.3333, 0.3803], ["N", 0.6667, 0.6667, 0.3803], ["N", 0.8333, 1.0, 0.3803], ["N", 0.6667, 0.1667, 0.3803], ["N", 0.8333, 0.5, 0.3803], ["N", 0.0, 0.8333, 0.3803], ["N", 1.0, 0.3333, 0.3803], ["H", 0.3333, 1.0, 0.3575], ["H", 0.1667, 0.1667, 0.3575], ["H", 0.3333, 0.5, 0.3575], ["H", 0.5, 0.8333, 0.3575], ["H", 0.6667, 0.6667, 0.3575], ["H", 0.6667, 0.1667, 0.3575], ["H", 0.8333, 0.5, 0.3575], ["H", 0.0, 0.8333, 0.3575], ["H", 1.0, 0.3333, 0.3575], ["Ga", 0.0004, 0.5007, 0.999], ["Ga", 0.1705, 0.8315, 0.0004], ["Ga", 0.0028, 0.0015, 0.9984], ["Ga", 0.159, 0.3312, 0.0008], ["Ga", 0.3329, 0.6667, 0.0023], ["Ga", 0.3306, 0.1668, 0.9987], ["Ga", 0.5049, 0.4969, 0.002], ["Ga", 0.6705, 0.8357, 0.9991], ["Ga", 0.4949, 0.9966, 0.0019], ["Ga", 0.6628, 0.3302, 0.9998], ["Ga", 0.8323, 0.6644, 0.9979], ["Ga", 0.8292, 0.1671, 0.9997], ["N", 0.166, 0.6645, 0.0151], ["N", 0.3294, 0.0009, 0.0147], ["N", 0.1642, 0.1665, 0.0144], ["N", 0.3333, 0.4968, 0.0134], ["N", 0.5029, 0.8324, 0.0147], ["N", 0.4976, 0.3289, 0.0149], ["N", 0.6705, 0.6699, 0.0144], ["N", 0.8357, 0.002, 0.0128], ["N", 0.6635, 0.1651, 0.0149], ["N", 0.8315, 0.4986, 0.0131], ["N", 0.0002, 0.8322, 0.0127], ["N", 0.9943, 0.3332, 0.015], ["Ga", 0.1659, 0.6662, 0.0584], ["Ga", 0.3325, 0.0005, 0.058], ["Ga", 0.1664, 0.1662, 0.0577], ["Ga", 0.3332, 0.499, 0.0579], ["Ga", 0.5012, 0.8335, 0.0583], ["Ga", 0.4995, 0.3319, 0.0582], ["Ga", 0.6683, 0.6679, 0.0579], ["Ga", 0.8341, 0.0005, 0.0573], ["Ga", 0.6668, 0.167, 0.0581], ["Ga", 0.8332, 0.5, 0.0572], ["Ga", 0.9998, 0.8332, 0.057], ["Ga", 0.999, 0.3334, 0.058], ["N", 0.0, 0.5, 0.0723], ["N", 0.1667, 0.8333, 0.0723], ["N", 0.0, 0.0, 0.0723], ["N", 0.1667, 0.3333, 0.0723], ["N", 0.3333, 0.6667, 0.0723], ["N", 0.3333, 0.1667, 0.0723], ["N", 0.5, 0.5, 0.0723], ["N", 0.6667, 0.8333, 0.0723], ["N", 0.5, 0.0, 0.0723], ["N", 0.6667, 0.3333, 0.0723], ["N", 0.8333, 0.6667, 0.0723], ["N", 0.8333, 0.1667, 0.0723], ["Ga", 0.0, 0.5, 0.116], ["Ga", 0.1667, 0.8333, 0.116], ["Ga", 0.0, 0.0, 0.116], ["Ga", 0.1667, 0.3333, 0.116], ["Ga", 0.3333, 0.6667, 0.116], ["Ga", 0.3333, 0.1667, 0.116], ["Ga", 0.5, 0.5, 0.116], ["Ga", 0.6667, 0.8333, 0.116], ["Ga", 0.5, 0.0, 0.116], ["Ga", 0.6667, 0.3333, 0.116], ["Ga", 0.8333, 0.6667, 0.116], ["Ga", 0.8333, 0.1667, 0.116], ["N", 0.1667, 0.6667, 0.1303], ["N", 0.3333, 1.0, 0.1303], ["N", 0.1667, 0.1667, 0.1303], ["N", 0.3333, 0.5, 0.1303], ["N", 0.5, 0.8333, 0.1303], ["N", 0.5, 0.3333, 0.1303], ["N", 0.6667, 0.6667, 0.1303], ["N", 0.8333, 1.0, 0.1303], ["N", 0.6667, 0.1667, 0.1303], ["N", 0.8333, 0.5, 0.1303], ["N", 0.0, 0.8333, 0.1303], ["N", 1.0, 0.3333, 0.1303], ["Ga", 0.1667, 0.6667, 0.174], ["Ga", 0.3333, 1.0, 0.174], ["Ga", 0.1667, 0.1667, 0.174], ["Ga", 0.3333, 0.5, 0.174], ["Ga", 0.5, 0.8333, 0.174], ["Ga", 0.5, 0.3333, 0.174], ["Ga", 0.6667, 0.6667, 0.174], ["Ga", 0.8333, 1.0, 0.174], ["Ga", 0.6667, 0.1667, 0.174], ["Ga", 0.8333, 0.5, 0.174], ["Ga", 0.0, 0.8333, 0.174], ["Ga", 1.0, 0.3333, 0.174], ["N", 0.0, 0.5, 0.1883], ["N", 0.1667, 0.8333, 0.1883], ["N", 0.0, 0.0, 0.1883], ["N", 0.1667, 0.3333, 0.1883], ["N", 0.3333, 0.6667, 0.1883], ["N", 0.3333, 0.1667, 0.1883], ["N", 0.5, 0.5, 0.1883], ["N", 0.6667, 0.8333, 0.1883], ["N", 0.5, 0.0, 0.1883], ["N", 0.6667, 0.3333, 0.1883], ["N", 0.8333, 0.6667, 0.1883], ["N", 0.8333, 0.1667, 0.1883], ["Ga", 0.0, 0.5, 0.232], ["Ga", 0.1667, 0.8333, 0.232], ["Ga", 0.0, 0.0, 0.232], ["Ga", 0.1667, 0.3333, 0.232], ["Ga", 0.3333, 0.6667, 0.232], ["Ga", 0.3333, 0.1667, 0.232], ["Ga", 0.5, 0.5, 0.232], ["Ga", 0.6667, 0.8333, 0.232], ["Ga", 0.5, 0.0, 0.232], ["Ga", 0.6667, 0.3333, 0.232], ["Ga", 0.8333, 0.6667, 0.232], ["Ga", 0.8333, 0.1667, 0.232], ["N", 0.1667, 0.6667, 0.2463], ["N", 0.3333, 1.0, 0.2463], ["N", 0.1667, 0.1667, 0.2463], ["N", 0.3333, 0.5, 0.2463], ["N", 0.5, 0.8333, 0.2463], ["N", 0.5, 0.3333, 0.2463], ["N", 0.6667, 0.6667, 0.2463], ["N", 0.8333, 1.0, 0.2463], ["N", 0.6667, 0.1667, 0.2463], ["N", 0.8333, 0.5, 0.2463], ["N", 0.0, 0.8333, 0.2463], ["N", 1.0, 0.3333, 0.2463], ["H", 0.3333, 1.0, 0.2691], ["H", 0.1667, 0.1667, 0.2691], ["H", 0.3333, 0.5, 0.2691], ["H", 0.5, 0.8333, 0.2691], ["H", 0.6667, 0.6667, 0.2691], ["H", 0.6667, 0.1667, 0.2691], ["H", 0.8333, 0.5, 0.2691], ["H", 0.0, 0.8333, 0.2691], ["H", 1.0, 0.3333, 0.2691], ["O", 0.2782, 0.1379, 0.6636], ["O", 0.4639, 0.7842, 0.7178], ["O", 0.3762, 0.7393, 0.7749], ["O", 0.1872, 0.3436, 0.6664], ["O", 0.0183, 0.4993, 0.958], ["O", 0.1998, 0.9957, 0.9009], ["Zr", 0.7814, 0.7039, 0.7442], ["Zr", 0.9594, 0.3306, 0.9317], ["O", 0.3886, 0.4176, 0.7332], ["Zr", 0.3032, 0.2698, 0.6941], ["O", 0.8677, 0.3283, 0.7205], ["O", 0.1712, 0.807, 0.959], ["Zr", 0.3623, 0.1656, 0.8809], ["O", 0.5577, 0.9704, 0.7919], ["O", 0.1022, 0.2996, 0.961], ["O", 0.6055, 0.6164, 0.9062], ["O", 0.5676, 0.2685, 0.8397], ["Zr", 0.2259, 0.696, 0.927], ["O", 0.0804, 0.4237, 0.8114], ["Zr", 0.5165, 0.8584, 0.8728], ["O", 0.6858, 0.3803, 0.6688], ["O", 0.6176, 0.063, 0.8517], ["O", 0.1839, 0.5266, 0.7206], ["Si", 0.5502, 0.4024, 0.8265], ["O", 0.7014, 0.8513, 0.877], ["Zr", 0.0284, 0.34, 0.6929], ["O", 0.3379, 0.8467, 0.8959], ["O", 0.6745, 0.8308, 0.9563], ["O", 0.9352, 0.8926, 0.7373], ["O", 0.9707, 0.7696, 0.849], ["Si", 0.916, 0.3646, 0.8062], ["O", 0.3117, 0.5042, 0.7885], ["O", 0.0738, 0.7206, 0.9055], ["O", 0.0134, 0.9958, 0.9559], ["O", 0.8476, 0.6618, 0.9558], ["O", 0.484, 0.7209, 0.8338], ["O", 0.1251, 0.4971, 0.9057], ["O", 0.9311, 0.5919, 0.7281], ["O", 0.2622, 0.129, 0.7296], ["O", 0.8443, 0.4276, 0.8294], ["Zr", 0.7328, 0.2646, 0.8663], ["Si", 0.8478, 0.4352, 0.7426], ["O", 0.5213, 0.9915, 0.6712], ["O", 0.528, 0.1507, 0.896], ["O", 0.9094, 0.44, 0.7758], ["Zr", 0.496, 0.6458, 0.9406], ["O", 0.1211, 0.6175, 0.8544], ["Si", 0.9011, 0.1, 0.8066], ["O", 0.6074, 0.7088, 0.7605], ["O", 0.8005, 0.1679, 0.9581], ["O", 0.6386, 0.9898, 0.91], ["O", 0.6685, 0.5553, 0.7145], ["O", 0.0369, 0.1596, 0.8279], ["Zr", 0.467, 0.0507, 0.8197], ["Zr", 0.3661, 0.583, 0.7433], ["O", 0.667, 0.5548, 0.8392], ["Zr", 0.2579, 0.6399, 0.8142], ["Zr", 0.444, 0.2703, 0.7538], ["O", 0.9468, 0.3319, 0.8683], ["Zr", 0.3884, 0.4649, 0.8863], ["O", 0.2418, 0.2152, 0.7808], ["O", 0.7852, 0.65, 0.6647], ["O", 0.9663, 0.1534, 0.9143], ["O", 0.0932, 0.2142, 0.7141], ["O", 0.6446, 0.3202, 0.9582], ["O", 0.8467, 0.2051, 0.6703], ["Si", 0.0983, 0.4718, 0.8693], ["O", 0.8341, 0.6648, 0.7833], ["Zr", 0.1826, 0.8403, 0.8677], ["O", 0.3088, 0.1842, 0.9586], ["Zr", 0.0786, 0.0895, 0.7472], ["O", 0.6785, 0.3463, 0.7438], ["O", 0.1155, 0.7903, 0.668], ["O", 0.6137, 0.8107, 0.6682], ["O", 0.8955, 0.8504, 0.9052], ["O", 0.788, 0.9364, 0.8109], ["O", 0.5562, 0.522, 0.9619], ["Zr", 0.6676, 0.4772, 0.9277], ["O", 0.8263, 0.1984, 0.8114], ["O", 0.4131, 0.6733, 0.9007], ["O", 0.7974, 0.5592, 0.8938], ["O", 0.499, 0.4641, 0.6678], ["O", 0.242, 0.8311, 0.7286], ["Zr", 0.7747, 0.7054, 0.8727], ["O", 0.3318, 0.4385, 0.9286], ["Zr", 0.0184, 0.8227, 0.9351], ["Zr", 0.1755, 0.205, 0.9336], ["O", 0.4755, 0.9936, 0.9618], ["O", 0.5055, 0.3667, 0.8974], ["O", 0.1255, 0.7038, 0.7999], ["O", 0.5852, 0.0588, 0.7294], ["O", 0.537, 0.3908, 0.7911], ["Zr", 0.9365, 0.6375, 0.8147], ["O", 0.3444, 0.6755, 0.9607], ["O", 0.413, 0.084, 0.7772], ["O", 0.0366, 0.5041, 0.6688], ["O", 0.2383, 0.2518, 0.8897], ["O", 0.4888, 0.251, 0.7079], ["Zr", 0.4179, 0.9218, 0.7508], ["O", 0.3526, 0.8484, 0.8384], ["O", 0.7827, 0.3099, 0.9105], ["O", 0.9576, 0.135, 0.7729], ["O", 0.2979, 0.0383, 0.8447], ["Si", 0.4891, 0.8302, 0.6823], ["Zr", 0.2183, 0.3212, 0.8133], ["Zr", 0.6081, 0.1322, 0.9352], ["O", 0.395, 0.3606, 0.8412], ["Zr", 0.6493, 0.215, 0.703], ["O", 0.235, 0.4664, 0.8555], ["Zr", 0.1206, 0.6791, 0.7008], ["Zr", 0.8022, 0.9611, 0.9193], ["O", 0.3357, 0.7191, 0.6673], ["Zr", 0.5933, 0.8115, 0.7967], ["Si", 0.6595, 0.513, 0.6801]]}, "structure_after_r2scan": {"lattice_angstrom": [[9.567, 5.524, 0.0], [-9.567, 5.524, 0.0], [0.0, 0.0, 44.779]], "sites_fractional": [["Ga", 0.0063, 0.5037, 0.6283], ["Ga", 0.1658, 0.8318, 0.6291], ["Ga", 0.0017, 0.0031, 0.62], ["Ga", 0.172, 0.3377, 0.6257], ["Ga", 0.3332, 0.6728, 0.6271], ["Ga", 0.3327, 0.1635, 0.6252], ["Ga", 0.4999, 0.4994, 0.6268], ["Ga", 0.6611, 0.8286, 0.6277], ["Ga", 0.5021, 0.9992, 0.6287], ["Ga", 0.6716, 0.341, 0.6267], ["Ga", 0.8327, 0.668, 0.6255], ["Ga", 0.8356, 0.1739, 0.6302], ["N", 0.167, 0.6685, 0.6121], ["N", 0.3341, 0.9959, 0.6133], ["N", 0.1675, 0.1695, 0.6106], ["N", 0.3376, 0.5066, 0.6128], ["N", 0.501, 0.8363, 0.6116], ["N", 0.5009, 0.3328, 0.6121], ["N", 0.6642, 0.6666, 0.6115], ["N", 0.8313, 0.002, 0.6147], ["N", 0.6678, 0.1701, 0.6144], ["N", 0.8401, 0.5034, 0.6123], ["N", 0.0009, 0.8354, 0.6124], ["N", 0.0022, 0.3346, 0.6128], ["Ga", 0.1666, 0.6665, 0.5691], ["Ga", 0.3337, 0.9982, 0.5694], ["Ga", 0.168, 0.1686, 0.5673], ["Ga", 0.3347, 0.5021, 0.569], ["Ga", 0.4995, 0.8337, 0.5688], ["Ga", 0.5007, 0.3337, 0.5687], ["Ga", 0.6656, 0.6666, 0.5686], ["Ga", 0.8308, 0.0004, 0.569], ["Ga", 0.6663, 0.1668, 0.5698], ["Ga", 0.8349, 0.5001, 0.5689], ["Ga", 0.0006, 0.832, 0.5682], ["Ga", 0.9999, 0.3338, 0.5694], ["N", 0.0, 0.5, 0.5543], ["N", 0.1667, 0.8333, 0.5543], ["N", 0.0, 0.0, 0.5543], ["N", 0.1667, 0.3333, 0.5543], ["N", 0.3333, 0.6667, 0.5543], ["N", 0.3333, 0.1667, 0.5543], ["N", 0.5, 0.5, 0.5543], ["N", 0.6667, 0.8333, 0.5543], ["N", 0.5, 0.0, 0.5543], ["N", 0.6667, 0.3333, 0.5543], ["N", 0.8333, 0.6667, 0.5543], ["N", 0.8333, 0.1667, 0.5543], ["Ga", 0.0, 0.5, 0.5106], ["Ga", 0.1667, 0.8333, 0.5106], ["Ga", 0.0, 0.0, 0.5106], ["Ga", 0.1667, 0.3333, 0.5106], ["Ga", 0.3333, 0.6667, 0.5106], ["Ga", 0.3333, 0.1667, 0.5106], ["Ga", 0.5, 0.5, 0.5106], ["Ga", 0.6667, 0.8333, 0.5106], ["Ga", 0.5, 0.0, 0.5106], ["Ga", 0.6667, 0.3333, 0.5106], ["Ga", 0.8333, 0.6667, 0.5106], ["Ga", 0.8333, 0.1667, 0.5106], ["N", 0.1667, 0.6667, 0.4963], ["N", 0.3333, 1.0, 0.4963], ["N", 0.1667, 0.1667, 0.4963], ["N", 0.3333, 0.5, 0.4963], ["N", 0.5, 0.8333, 0.4963], ["N", 0.5, 0.3333, 0.4963], ["N", 0.6667, 0.6667, 0.4963], ["N", 0.8333, 1.0, 0.4963], ["N", 0.6667, 0.1667, 0.4963], ["N", 0.8333, 0.5, 0.4963], ["N", 0.0, 0.8333, 0.4963], ["N", 1.0, 0.3333, 0.4963], ["Ga", 0.1667, 0.6667, 0.4526], ["Ga", 0.3333, 1.0, 0.4526], ["Ga", 0.1667, 0.1667, 0.4526], ["Ga", 0.3333, 0.5, 0.4526], ["Ga", 0.5, 0.8333, 0.4526], ["Ga", 0.5, 0.3333, 0.4526], ["Ga", 0.6667, 0.6667, 0.4526], ["Ga", 0.8333, 1.0, 0.4526], ["Ga", 0.6667, 0.1667, 0.4526], ["Ga", 0.8333, 0.5, 0.4526], ["Ga", 0.0, 0.8333, 0.4526], ["Ga", 1.0, 0.3333, 0.4526], ["N", 0.0, 0.5, 0.4383], ["N", 0.1667, 0.8333, 0.4383], ["N", 0.0, 0.0, 0.4383], ["N", 0.1667, 0.3333, 0.4383], ["N", 0.3333, 0.6667, 0.4383], ["N", 0.3333, 0.1667, 0.4383], ["N", 0.5, 0.5, 0.4383], ["N", 0.6667, 0.8333, 0.4383], ["N", 0.5, 0.0, 0.4383], ["N", 0.6667, 0.3333, 0.4383], ["N", 0.8333, 0.6667, 0.4383], ["N", 0.8333, 0.1667, 0.4383], ["Ga", 0.0, 0.5, 0.3946], ["Ga", 0.1667, 0.8333, 0.3946], ["Ga", 0.0, 0.0, 0.3946], ["Ga", 0.1667, 0.3333, 0.3946], ["Ga", 0.3333, 0.6667, 0.3946], ["Ga", 0.3333, 0.1667, 0.3946], ["Ga", 0.5, 0.5, 0.3946], ["Ga", 0.6667, 0.8333, 0.3946], ["Ga", 0.5, 0.0, 0.3946], ["Ga", 0.6667, 0.3333, 0.3946], ["Ga", 0.8333, 0.6667, 0.3946], ["Ga", 0.8333, 0.1667, 0.3946], ["N", 0.1667, 0.6667, 0.3803], ["N", 0.3333, 1.0, 0.3803], ["N", 0.1667, 0.1667, 0.3803], ["N", 0.3333, 0.5, 0.3803], ["N", 0.5, 0.8333, 0.3803], ["N", 0.5, 0.3333, 0.3803], ["N", 0.6667, 0.6667, 0.3803], ["N", 0.8333, 1.0, 0.3803], ["N", 0.6667, 0.1667, 0.3803], ["N", 0.8333, 0.5, 0.3803], ["N", 0.0, 0.8333, 0.3803], ["N", 1.0, 0.3333, 0.3803], ["H", 0.3333, 1.0, 0.3575], ["H", 0.1667, 0.1667, 0.3575], ["H", 0.3333, 0.5, 0.3575], ["H", 0.5, 0.8333, 0.3575], ["H", 0.6667, 0.6667, 0.3575], ["H", 0.6667, 0.1667, 0.3575], ["H", 0.8333, 0.5, 0.3575], ["H", 0.0, 0.8333, 0.3575], ["H", 1.0, 0.3333, 0.3575], ["Ga", 0.9976, 0.4983, 0.9998], ["Ga", 0.1685, 0.8306, 0.9998], ["Ga", 0.0013, 0.9983, 0.9974], ["Ga", 0.1601, 0.331, 0.0001], ["Ga", 0.3331, 0.6654, 0.0018], ["Ga", 0.3297, 0.1663, 0.9985], ["Ga", 0.5053, 0.4965, 0.0019], ["Ga", 0.6715, 0.837, 0.9994], ["Ga", 0.4945, 0.9949, 0.9999], ["Ga", 0.6628, 0.3293, 0.0], ["Ga", 0.8317, 0.6637, 0.0006], ["Ga", 0.8313, 0.1675, 0.9985], ["N", 0.1659, 0.6638, 0.0147], ["N", 0.3307, 0.0, 0.0138], ["N", 0.163, 0.1649, 0.0139], ["N", 0.334, 0.4964, 0.0134], ["N", 0.5024, 0.8326, 0.0144], ["N", 0.4973, 0.3282, 0.0149], ["N", 0.6688, 0.67, 0.0149], ["N", 0.8365, 0.0027, 0.0128], ["N", 0.6636, 0.1628, 0.0138], ["N", 0.8298, 0.4964, 0.0143], ["N", 0.0009, 0.832, 0.0134], ["N", 0.9952, 0.3316, 0.0148], ["Ga", 0.166, 0.6663, 0.0581], ["Ga", 0.333, 0.0005, 0.0575], ["Ga", 0.166, 0.166, 0.0573], ["Ga", 0.3331, 0.4989, 0.0577], ["Ga", 0.5011, 0.8339, 0.0579], ["Ga", 0.4994, 0.3318, 0.0581], ["Ga", 0.6675, 0.6679, 0.0582], ["Ga", 0.8345, 0.001, 0.0571], ["Ga", 0.6666, 0.1662, 0.0575], ["Ga", 0.8329, 0.4993, 0.0578], ["Ga", 0.0004, 0.8338, 0.0573], ["Ga", 0.9989, 0.3329, 0.0579], ["N", 0.0, 0.5, 0.0723], ["N", 0.1667, 0.8333, 0.0723], ["N", 0.0, 0.0, 0.0723], ["N", 0.1667, 0.3333, 0.0723], ["N", 0.3333, 0.6667, 0.0723], ["N", 0.3333, 0.1667, 0.0723], ["N", 0.5, 0.5, 0.0723], ["N", 0.6667, 0.8333, 0.0723], ["N", 0.5, 0.0, 0.0723], ["N", 0.6667, 0.3333, 0.0723], ["N", 0.8333, 0.6667, 0.0723], ["N", 0.8333, 0.1667, 0.0723], ["Ga", 0.0, 0.5, 0.116], ["Ga", 0.1667, 0.8333, 0.116], ["Ga", 0.0, 0.0, 0.116], ["Ga", 0.1667, 0.3333, 0.116], ["Ga", 0.3333, 0.6667, 0.116], ["Ga", 0.3333, 0.1667, 0.116], ["Ga", 0.5, 0.5, 0.116], ["Ga", 0.6667, 0.8333, 0.116], ["Ga", 0.5, 0.0, 0.116], ["Ga", 0.6667, 0.3333, 0.116], ["Ga", 0.8333, 0.6667, 0.116], ["Ga", 0.8333, 0.1667, 0.116], ["N", 0.1667, 0.6667, 0.1303], ["N", 0.3333, 1.0, 0.1303], ["N", 0.1667, 0.1667, 0.1303], ["N", 0.3333, 0.5, 0.1303], ["N", 0.5, 0.8333, 0.1303], ["N", 0.5, 0.3333, 0.1303], ["N", 0.6667, 0.6667, 0.1303], ["N", 0.8333, 1.0, 0.1303], ["N", 0.6667, 0.1667, 0.1303], ["N", 0.8333, 0.5, 0.1303], ["N", 0.0, 0.8333, 0.1303], ["N", 1.0, 0.3333, 0.1303], ["Ga", 0.1667, 0.6667, 0.174], ["Ga", 0.3333, 1.0, 0.174], ["Ga", 0.1667, 0.1667, 0.174], ["Ga", 0.3333, 0.5, 0.174], ["Ga", 0.5, 0.8333, 0.174], ["Ga", 0.5, 0.3333, 0.174], ["Ga", 0.6667, 0.6667, 0.174], ["Ga", 0.8333, 1.0, 0.174], ["Ga", 0.6667, 0.1667, 0.174], ["Ga", 0.8333, 0.5, 0.174], ["Ga", 0.0, 0.8333, 0.174], ["Ga", 1.0, 0.3333, 0.174], ["N", 0.0, 0.5, 0.1883], ["N", 0.1667, 0.8333, 0.1883], ["N", 0.0, 0.0, 0.1883], ["N", 0.1667, 0.3333, 0.1883], ["N", 0.3333, 0.6667, 0.1883], ["N", 0.3333, 0.1667, 0.1883], ["N", 0.5, 0.5, 0.1883], ["N", 0.6667, 0.8333, 0.1883], ["N", 0.5, 0.0, 0.1883], ["N", 0.6667, 0.3333, 0.1883], ["N", 0.8333, 0.6667, 0.1883], ["N", 0.8333, 0.1667, 0.1883], ["Ga", 0.0, 0.5, 0.232], ["Ga", 0.1667, 0.8333, 0.232], ["Ga", 0.0, 0.0, 0.232], ["Ga", 0.1667, 0.3333, 0.232], ["Ga", 0.3333, 0.6667, 0.232], ["Ga", 0.3333, 0.1667, 0.232], ["Ga", 0.5, 0.5, 0.232], ["Ga", 0.6667, 0.8333, 0.232], ["Ga", 0.5, 0.0, 0.232], ["Ga", 0.6667, 0.3333, 0.232], ["Ga", 0.8333, 0.6667, 0.232], ["Ga", 0.8333, 0.1667, 0.232], ["N", 0.1667, 0.6667, 0.2463], ["N", 0.3333, 1.0, 0.2463], ["N", 0.1667, 0.1667, 0.2463], ["N", 0.3333, 0.5, 0.2463], ["N", 0.5, 0.8333, 0.2463], ["N", 0.5, 0.3333, 0.2463], ["N", 0.6667, 0.6667, 0.2463], ["N", 0.8333, 1.0, 0.2463], ["N", 0.6667, 0.1667, 0.2463], ["N", 0.8333, 0.5, 0.2463], ["N", 0.0, 0.8333, 0.2463], ["N", 1.0, 0.3333, 0.2463], ["H", 0.3333, 1.0, 0.2691], ["H", 0.1667, 0.1667, 0.2691], ["H", 0.3333, 0.5, 0.2691], ["H", 0.5, 0.8333, 0.2691], ["H", 0.6667, 0.6667, 0.2691], ["H", 0.6667, 0.1667, 0.2691], ["H", 0.8333, 0.5, 0.2691], ["H", 0.0, 0.8333, 0.2691], ["H", 1.0, 0.3333, 0.2691], ["O", 0.29, 0.1415, 0.6641], ["O", 0.4757, 0.7869, 0.7174], ["O", 0.3928, 0.7454, 0.7746], ["O", 0.1942, 0.3431, 0.6663], ["O", 0.9947, 0.4864, 0.9592], ["O", 0.2342, 0.0149, 0.8948], ["Zr", 0.7975, 0.7048, 0.7447], ["Zr", 0.9741, 0.3472, 0.9299], ["O", 0.3996, 0.4217, 0.7333], ["Zr", 0.3152, 0.2728, 0.6946], ["O", 0.8843, 0.3341, 0.7214], ["O", 0.1677, 0.8095, 0.9585], ["Zr", 0.391, 0.1854, 0.8766], ["O", 0.5807, 0.9783, 0.7895], ["O", 0.1181, 0.3137, 0.9598], ["O", 0.6221, 0.6248, 0.9067], ["O", 0.5908, 0.2782, 0.8393], ["Zr", 0.2643, 0.7363, 0.9261], ["O", 0.0993, 0.4284, 0.8123], ["Zr", 0.541, 0.8697, 0.8715], ["O", 0.6924, 0.3819, 0.6685], ["O", 0.635, 0.067, 0.85], ["O", 0.1952, 0.5276, 0.7203], ["Si", 0.5771, 0.4148, 0.8265], ["O", 0.7201, 0.858, 0.8772], ["Zr", 0.0405, 0.343, 0.6932], ["O", 0.3711, 0.8711, 0.8934], ["O", 0.6805, 0.8365, 0.9567], ["O", 0.9484, 0.8965, 0.7386], ["O", 0.9898, 0.7803, 0.8492], ["Si", 0.9355, 0.3699, 0.8078], ["O", 0.3265, 0.5089, 0.7884], ["O", 0.1088, 0.7448, 0.9042], ["O", 0.999, 0.9805, 0.9556], ["O", 0.8397, 0.6527, 0.9593], ["O", 0.5033, 0.7279, 0.8335], ["O", 0.151, 0.5257, 0.9082], ["O", 0.946, 0.5962, 0.7294], ["O", 0.2753, 0.1352, 0.7301], ["O", 0.866, 0.4326, 0.8315], ["Zr", 0.7487, 0.2648, 0.8668], ["Si", 0.8644, 0.4397, 0.7438], ["O", 0.5246, 0.9876, 0.6703], ["O", 0.5485, 0.1589, 0.8939], ["O", 0.9214, 0.439, 0.7772], ["Zr", 0.5089, 0.6531, 0.9408], ["O", 0.1425, 0.6297, 0.8545], ["Si", 0.9203, 0.1053, 0.8081], ["O", 0.6237, 0.7122, 0.7603], ["O", 0.8115, 0.1672, 0.9564], ["O", 0.6732, 0.0161, 0.9078], ["O", 0.6806, 0.5564, 0.7148], ["O", 0.0574, 0.164, 0.829], ["Zr", 0.4893, 0.0587, 0.8176], ["Zr", 0.3775, 0.5856, 0.7436], ["O", 0.698, 0.5621, 0.8409], ["Zr", 0.2746, 0.6481, 0.8143], ["Zr", 0.4604, 0.2778, 0.7542], ["O", 0.9711, 0.35, 0.8738], ["Zr", 0.4131, 0.4794, 0.8856], ["O", 0.2605, 0.2234, 0.7815], ["O", 0.7916, 0.6516, 0.6646], ["O", 0.9892, 0.1679, 0.9141], ["O", 0.1029, 0.2157, 0.7144], ["O", 0.6452, 0.3158, 0.9586], ["O", 0.8513, 0.2107, 0.6707], ["Si", 0.1234, 0.4917, 0.8721], ["O", 0.8485, 0.6664, 0.7841], ["Zr", 0.2073, 0.862, 0.8655], ["O", 0.3101, 0.1837, 0.9583], ["Zr", 0.0924, 0.0943, 0.748], ["O", 0.695, 0.3517, 0.7443], ["O", 0.1249, 0.7938, 0.6683], ["O", 0.6182, 0.8077, 0.6675], ["O", 0.9271, 0.88, 0.9037], ["O", 0.8055, 0.9417, 0.8116], ["O", 0.5581, 0.5191, 0.9618], ["Zr", 0.6805, 0.4814, 0.9294], ["O", 0.8469, 0.2043, 0.8142], ["O", 0.436, 0.6905, 0.9015], ["O", 0.8443, 0.6133, 0.9033], ["O", 0.5062, 0.466, 0.6682], ["O", 0.2584, 0.8354, 0.728], ["Zr", 0.798, 0.7253, 0.8741], ["O", 0.3464, 0.4454, 0.927], ["Zr", 0.9982, 0.7916, 0.9336], ["Zr", 0.195, 0.2226, 0.9316], ["O", 0.4802, 0.9858, 0.959], ["O", 0.534, 0.3807, 0.8965], ["O", 0.1369, 0.705, 0.8001], ["O", 0.6034, 0.0626, 0.7274], ["O", 0.5606, 0.4025, 0.7912], ["Zr", 0.9503, 0.6418, 0.8161], ["O", 0.3518, 0.6759, 0.9605], ["O", 0.4354, 0.0924, 0.7752], ["O", 0.0444, 0.5057, 0.6689], ["O", 0.2647, 0.2652, 0.8881], ["O", 0.503, 0.2575, 0.7088], ["Zr", 0.4374, 0.927, 0.7494], ["O", 0.3724, 0.8584, 0.8357], ["O", 0.7899, 0.3299, 0.9108], ["O", 0.976, 0.1446, 0.7743], ["O", 0.3233, 0.0547, 0.8402], ["Si", 0.4956, 0.8294, 0.6818], ["Zr", 0.2368, 0.3281, 0.814], ["Zr", 0.6193, 0.1366, 0.9341], ["O", 0.422, 0.3756, 0.841], ["Zr", 0.669, 0.2256, 0.7034], ["O", 0.2548, 0.4791, 0.8572], ["Zr", 0.1354, 0.6836, 0.7005], ["Zr", 0.8292, 0.9796, 0.9221], ["O", 0.3401, 0.7162, 0.6678], ["Zr", 0.6121, 0.8176, 0.7961], ["Si", 0.6672, 0.5148, 0.6803]]}, "definitions": "The barrier for holes is the channel's valence edge less the insulator's, and that for electrons is the insulator's conduction edge less the channel's. By our own rule, the glass's valence edge passes over one filled level for every 20 anions, which in oxides usually puts it 0.2 to 0.7 eV under the highest, and with nitrogen can put it further. Its conduction edge passes over up to as many empty levels that are spread over fewer than ten atoms.", "run_times": ["r²SCAN and HSE06 on the channel's crystal (4 atoms): 11 s on 16 vCPUs (Intel Xeon).", "melt, quench and vibrations of the glass with PET-MAD, 6 runs (105 atoms): 1,976 to 2,163 s each on 4 vCPUs (AMD EPYC).", "r²SCAN relaxation of the glass in the DFT code, 6 runs (105 atoms): 172 to 545 s each on 16 vCPUs (AMD EPYC, Intel Xeon).", "levels of the glass in the DFT code, once with HSE06 and twice with dielectric-dependent PBE0, 6 runs (105 atoms): 219 to 463 s each on 16 vCPUs (AMD EPYC, Intel Xeon).", "melt and quench of the insulator on the channel with PET-MAD, 10 runs (282 atoms): 1,074 to 4,193 s each on 16 vCPUs (AMD EPYC, Intel Xeon).", "r²SCAN relaxation of the stack in the DFT code, 10 runs (372 atoms): 355 to 721 s each on 16 vCPUs (AMD EPYC, Intel Xeon)."]}